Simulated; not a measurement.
{"formula": "CdCrF6", "space_group": "R-3", "property": "band gap", "method": {"name": "HSE06, without phonons or spin–orbit coupling", "program": "dft", "known_error": "In our tests on 44 magnetic insulators of 3d metals, HSE06 missed the measured gap, mostly an edge of absorption, by 0.7 eV on average, and was usually too wide."}, "notes": ["The least direct gap is taken within one spin.", "Excitations within a partly filled d shell can absorb light far below this gap.", "Coordinates of k are in the reciprocal axes of the conventional cell.", "The remaining notes are on the crystal's structure and ground state.", "r²SCAN+U can choose the wrong magnetic order, or give one to a crystal that really has none."], "caution": "The crystal's structure or ground state is in some doubt; see the notes after the results.", "structure": {"cell": {"a": 5.117, "c": 14.096}, "sites": [["Cd", "3a", 0, 0, 0], ["Cr", "3b", 0, 0, 0.5], ["F", "18f", -0.0015, 0.2898, 0.4247]], "relaxed_in": "r²SCAN+U (U = 1 eV on Cr)", "starting_structure": "a measured one from the Crystallography Open Database"}, "values": {"band_gap_eV": 3.14, "gap_type": "indirect", "valence_top_at": "zone-boundary point k = (0, 0.5, 1)", "conduction_bottom_at": "Γ", "least_direct_gap_eV": 3.2, "least_direct_gap_at": "Γ", "sizes_of_the_largest_moments_within_atomic_spheres_μB": {"Cr": 1.64}}, "ground_state": {"method": "r²SCAN+U", "program": "dft", "energy_above_hull_meV_per_atom": 0, "band_gap_eV": 1.08, "magnetic_order": "ferromagnetic", "kind_of_order_is_decided_in_this_method": false}, "notes_on_the_results": {"notes": ["Both edges belong to the majority spin.", "The remaining notes are on the crystal's structure and ground state.", "The magnetic order is undecided, since the lowest states are too close to rank with confidence.", "The gap depends on the order: in r²SCAN+U and on the same k-points, another state, with opposed spins and no net moment, has a gap that is 0.11 eV wider."]}, "run_times": {"this_property": ["HSE06 single point (8 atoms, 4×4×4 k-mesh, spin-polarised): 14 s on 16 vCPUs (AMD EPYC)."]}}